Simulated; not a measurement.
{"formula": "KBeMnTe3", "space_group": "Cmcm", "property": "band gap", "method": {"name": "HSE06, without phonons or spin–orbit coupling", "program": "dft", "known_error": "In our tests HSE06 left no gap in two magnets that are measured to have one of about 1 eV or more."}, "notes": ["The calculation keeps the crystal's symmetry, so it could miss a gap that needs orbitals or charges to order, or atoms to pair.", "The remaining notes are on the crystal's structure and ground state.", "A non-collinear magnetic order, of which none was calculated, may be lower.", "r²SCAN+rVV10 can give a metal moments that are too large, or that the real one lacks, and can choose the wrong order."], "values": {"band_gap_eV": 0.0}, "structure": {"cell": {"a": 3.989, "b": 15.482, "c": 10.857}, "sites": [["K", "4c", 0, 0.2574, 0.25], ["Be", "4c", 0, 0.5403, 0.25], ["Mn", "4a", 0, 0, 0], ["Te", "4c", 0, 0.944, 0.25], ["Te", "8f", 0, 0.3789, 0.5565]], "relaxed_in": "r²SCAN+rVV10", "starting_structure": "a calculated one from the Open Quantum Materials Database"}, "ground_state": {"method": "r²SCAN+rVV10", "program": "dft", "energy_above_hull_meV_per_atom": 61, "band_gap_eV": 0.0, "band_gap_with_spin_orbit_eV": 0.0, "magnetic_order": "ferromagnetic"}, "notes_on_the_results": {"notes": ["It isn't counted as a half-metal in HSE06: the minority spin has a gap of 1.99 eV, but the Fermi level lies at or beyond its lower edge."]}, "run_times": {"this_property": ["HSE06 single point with band energies (12 atoms, 81 k-points, bands at 8 k-points, spin-polarised): 6.1 min on 16 vCPUs (Intel Xeon).", "HSE06 single point with band energies (12 atoms, 81 k-points, bands at 8 k-points, spin-polarised): 58 s on 32 vCPUs (Intel Xeon).", "PBEsol+U single point, 2 runs (12 atoms, 10 k-points, spin-polarised): 10 to 11 s each on 4 vCPUs (Intel Xeon).", "PBEsol+U search for the lowest filling of the orbitals (12 atoms, 10 k-points, spin-polarised, light settings): 10 s on 4 vCPUs (Intel Xeon).", "Together these used 2.2 vCPU-hours."]}}